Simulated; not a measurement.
{"formula": "Zr4AlPN2", "space_group": "P-6m2", "property": "relaxed structure and formation energy", "method": {"name": "r²SCAN", "program": "dft", "known_error": "On compounds other than oxides and halides in our tests, it missed measured formation enthalpies by 0.06 eV per atom and volumes by 1.6% on average. Its competing phases and elements may have used any of our builds. Put on one zero, their energies agreed within 0.13 meV per atom in nine of ten, but about one magnetic run in fifty ended in another state."}, "notes": ["A learned potential took the relaxation's first steps, and DFT finished it. No distortion of lower symmetry was looked for, except any that an order of spins or orbitals brings, so the crystal may be unstable against one.", "The hull is built from a list of measured and predicted phases of these elements, in the same method. Most of those were relaxed by a learned potential and then loosely by DFT, which in a few left the potential's cell as it was.", "In our tests the cohesive energies of 22 transition metals missed by 0.4 eV per atom on average, and a compound carries its elements' errors in proportion.", "The states at the Fermi level are averaged over about 0.1 eV.", "A label such as Zr1 counts that element's sites, in the structure's order.", "Our list of phases has no other structure of this formula, so none was compared."], "structure": {"cell": {"a": 3.333, "c": 13.179}, "sites": [["Zr", "2g", 0, 0, 0.3643], ["Zr", "2h", "1/3", "2/3", 0.1745], ["Al", "1a", 0, 0, 0], ["P", "1d", "1/3", "2/3", 0.5], ["N", "2i", "2/3", "1/3", 0.2674]], "relaxed_in": "r²SCAN", "before_relaxation": {"source": "a calculated one from the Open Quantum Materials Database", "space_group": "P-6m2", "cell": {"a": 3.335, "c": 13.197}, "sites": [["Zr", "2g", 0, 0, 0.3633], ["Zr", "2h", "1/3", "2/3", 0.1723], ["Al", "1a", 0, 0, 0], ["P", "1d", "1/3", "2/3", 0.5], ["N", "2i", "2/3", "1/3", 0.2646]]}}, "values": {"formation_energy_eV_per_atom": -1.412, "energy_above_hull_meV_per_atom": 114, "cohesive_energy_eV_per_atom": 6.33, "band_gap_eV": 0.0, "states_at_fermi_level_per_eV_per_atom": 0.28, "unenhanced_sommerfeld_coefficient_mJ_per_K2_per_mol_of_atoms": 0.67, "density_g_per_cm3": 5.9, "volume_Å3_per_atom": 15.85, "magnetic_order": "none", "dimensions_of_bonding": 3, "is_polar": false, "nearest_neighbours_Å": {"Zr–N": 2.28, "Zr–P": 2.63, "Zr–Al": 3.0}, "neighbours": {"Zr1": "3 N at 2.31 Å, 3 P at 2.63 Å and 10 Zr (3 at 3.16, 6 at 3.33 and 1 at 3.58 Å) [ZrN₃P₃ octahedron, angles 79 to 94°]", "Zr2": "3 N at 2.28 Å, 3 Al at 3.00 Å and 9 Zr (3 at 3.16 and 6 at 3.33 Å)", "Al": "6 Zr at 3.00 Å", "P": "6 Zr at 2.63 Å", "N": "6 Zr (3 at 2.28 and 3 at 2.31 Å)"}, "shortest_distances_of_other_pairs_Å": {"Al–Al": 3.33}, "lowest_mixture_of_other_formulas": [{"formula": "ZrN", "space_group": "P6_3/mmc", "share_of_atoms": 0.375, "formation_energy_eV_per_atom": -1.953, "structure_is_from": "our own calculations"}, {"formula": "Zr3PN", "space_group": "Cmcm", "share_of_atoms": 0.312, "formation_energy_eV_per_atom": -1.553, "structure_is_from": "Alexandria"}, {"formula": "ZrAl2", "space_group": "P6_3/mmc", "share_of_atoms": 0.188, "formation_energy_eV_per_atom": -0.607, "structure_is_from": "the Materials Project"}, {"formula": "ZrP", "space_group": "P6_3/mmc", "share_of_atoms": 0.125, "formation_energy_eV_per_atom": -1.557, "structure_is_from": "the Materials Project"}], "energy_above_that_mixture_meV_per_atom": 114}, "notes_on_the_results": {"notes": ["Through its 3 P and 3 N, Zr1 shares a face with 1 Zr, edges with 9 Zr, and corners with 9 Zr (Zr–N/P–Zr 137 to 179°). Through its 3 N, Zr2 shares edges with 3 Zr, and corners with 9 Zr (Zr–N–Zr 94 to 179°). That count leaves out Al.", "The formation energy is relative to ω-Zr (lower in r²SCAN than its usual form), fcc Al, black P (measured enthalpies usually start from red P or else from white P, which lies higher) and N₂ molecules.", "The ZrN in the mixture lies 16 meV per atom below a measured form, which is in space group Fm-3m (COD 1538058).", "No lower state came from starting with parallel spins.", "Its electrons could fill whole bands, but these overlap the next by at least 0.84 eV."]}, "run_times": {"relaxation_and_ground_state": ["The learned potential PET-MAD, first guess at the structure, which DFT may not use (8 atoms): 10 s on 4 vCPUs (Intel Xeon).", "r²SCAN single point, 5 runs (8 atoms): from 10 s (363 k-points, light settings) to 29 s (900 k-points) on 4 vCPUs (Intel Xeon), summing to 1.7 min.", "r²SCAN relaxation (8 atoms, 363 k-points, 5 steps): 24 s on 4 vCPUs (Intel Xeon).", "r²SCAN single point with band energies (8 atoms, 432 k-points, bands at 150 k-points): 33 s on 4 vCPUs (Intel Xeon).", "Together these used 11 vCPU-minutes."]}}